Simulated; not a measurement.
{"film": "amorphous In–Ga oxide (In:Ga = 1:1)", "defect": "two H in an oxygen vacancy", "method": "Plane-wave PAW DFT in VASP 6.6.1, with the potentials In_d, Ga_d_GW, Zn, O and H, at 450 eV, in a periodic amorphous cell of about 72 metal atoms, made self-consistent at the one k-point (¼, ¼, ¼). Each run begins with a rough one in PBEsol, which in a charged cell gives a BRMIX warning, as it starts from neutral atoms. Every run is a single point at a structure that r²SCAN relaxed in our DFT code, in a cell that a learned potential had quenched. A defect's structure is a minimum from a search about one site. It needn't be the lowest there, nor its charge the stable one. The cell has one defect for about 100 O, and a uniform background cancels any charge. Its O are matched to the perfect film's by the least movement, which also names any vacant site, and a distance from the defect is from the nearest of that site and its H. r²SCAN and LAK are meta-GGAs, and HSE06 is a screened hybrid. A quadrupole coupling, as NMR sees it, is C_Q = eQV_zz/h, where V_zz is the largest principal value in size of the electric field gradient at the nucleus, with the atoms at rest and no spin. η is that tensor's asymmetry, from 0 to 1, and near 1 the sign of C_Q means little. Q is 2.85783 for ²H, −25.58 for ¹⁷O, 772 for ¹¹⁵In, 107 for ⁷¹Ga and 122 for ⁶⁷Zn, in mb (Pyykkö, Mol. Phys. 116, 1328, 2018), the last good to 8%. The cores are frozen, so their polarisation is left out. The atoms described are any H, any hydroxyl's O, the nearest metal to any H on metal and, where electrons are trapped, the nearby metal or pair of metals whose spheres gain most s electrons in r²SCAN. Beside an H, those must also match the metals that hold the electrons in our DFT code. If that leaves no O or no metal, the most changed one is added, which is that within 4 Å whose 1s level the defect moves most, up or down. In, Ga and Zn count as bonded to O within 2.65, 2.35 and 2.5 Å, and to H within 2.45, 2.2 and 2.25, and H to O within 1.3.", "film's_making": "The film is modelled by 8 cubic, periodic and stoichiometric cells of 180 atoms, with no surface and no hydrogen of their own. A learned potential cooled each from a melt, at 10 K/ps from 1,900 to 700 K, at no pressure. r²SCAN relaxed the cells to zero pressure, though a cube keeps a shear stress of about 1 GPa, and aged them: it put a vacancy (neutral, and +2) or a proton at each O, or a hydride beside each metal atom, relaxed, undid that and relaxed again, and kept any form that was over 0.04 eV lower with no O–O or metal–metal bond. A wider search can still find lower ones. A sputtered or ALD film isn't made so, and its structure may differ.", "known_errors": "Against PySCF's r²SCAN with all electrons in 11 small molecules, the gradients at In, Ga and Zn were on average 10 to 12% too small with the usual potentials, and 2 to 4% with semicore ones, which free the next s and p shells. With either they were about 4% too small at O, and 3% too large at H. In four cells of amorphous InGaZnO₄, semicore potentials raised In's by 10%, Ga's by 9% and Zn's by 4%. No value here is corrected for that. In five defects' cells with the usual potentials, a cutoff of 600 eV or four k-points moved an element's in r²SCAN by under 1% on average. No larger cell was tried, and no second code has repeated a film.", "lab_check": "Against seven measured couplings of Zn, Ga and O in crystalline oxides and hydroxides, r²SCAN's median miss was 20%, which misses our bar of 15%, LAK's 20% and HSE06's 18%. r²SCAN's were 20 to 26% too small at three Ga, 43% at the one Zn, and up to 17% too large at three O. With semicore potentials, which we tried afterwards, its median miss was 18%. We found none at In or H, or in a film.", "series": "Quadrupole couplings: pairs of H in oxygen vacancies in amorphous In–Ga oxide (In:Ga = 1:1)", "cell": {"name": "cell 1, site 140", "atoms_with_no_defect": "In36 Ga36 O108", "side_Å": 13.14, "film's_density_g/cm³": 6.02}, "charge": "0", "hydrogen_is": "two H on metals", "metals_about_the_vacant_site_in_the_perfect_film": "InGa2", "atoms_within_4_Å_of_the_defect_or_described_below,_by_their_numbers_in_this_cell,_xyz_in_Å": "the vacant site: -0.31 -0.02 -0.06; H 179: 0.00 0.00 0.00; H 180: -2.03 1.07 -0.47; Ga 47: 1.05 -1.21 0.00; Ga 65: -3.42 1.83 -1.02; In 24: 0.37 1.90 -0.37; O 174: -3.99 0.05 -1.55; Ga 54: -2.89 -1.23 -0.82; O 125: -0.28 -0.53 2.42; O 160: -2.58 2.37 -2.72; O 158: 2.37 1.12 -0.52; O 135: -3.50 3.14 0.38; O 119: 1.22 -1.55 -1.88; O 118: -0.82 3.56 -0.80; O 123: -1.65 -1.33 -2.16; O 91: 0.22 -2.73 0.64; O 176: 0.36 1.36 -2.47; In 22: -1.38 0.48 -3.17; O 168: -2.96 0.98 2.23; O 133: -0.26 2.40 1.63; O 113: -2.51 -1.74 0.88; Ga 52: -1.13 1.08 2.60; O 150: 2.65 -1.36 0.83; Ga 44: -1.04 -2.30 2.15; In 28: -1.74 3.98 1.07; In 20: 2.26 0.35 -2.58; O 157: -5.24 2.34 -1.27; Ga 61: -1.75 4.18 -2.29; In 0: -4.37 2.62 2.21", "about_this_form": ["The film doesn't go back once this defect is undone, so its changes include a lasting rearrangement."], "nuclei": [{"nucleus": "²H of atom 179", "is": "an H on metal", "neighbours_(and_how_many_O_each_metal_has)": "Ga at 1.60 Å (3 O), In at 1.97 Å (5 O); nearest O at 2.50 and 2.67 Å", "C_Q_MHz": {"r²SCAN": 0.079, "LAK": 0.082, "HSE06": 0.081}, "η": {"r²SCAN": 0.26, "LAK": 0.26, "HSE06": 0.26}}, {"nucleus": "²H of atom 180", "is": "an H on metal", "neighbours_(and_how_many_O_each_metal_has)": "Ga at 1.68 Å (4 O); nearest O at 2.47 and 2.66 Å", "C_Q_MHz": {"r²SCAN": 0.047, "LAK": 0.049, "HSE06": 0.049}, "η": {"r²SCAN": 0.2, "LAK": 0.21, "HSE06": 0.2}}, {"nucleus": "¹⁷O of atom 118", "is": "the most changed O within 4 Å", "neighbours_(and_how_many_O_each_metal_has)": "Ga at 1.86 Å (5 O), In at 2.08 Å (5 O), In at 2.13 Å (6 O), In at 2.48 Å (6 O)", "from_the_defect_Å": 2.78, "in_the_perfect_film": "Ga at 1.93 Å (5 O), In at 2.13 Å (6 O), In at 2.13 Å (6 O), Ga at 2.15 Å (5 O)", "moved_from_there_Å": 0.81, "in_the_perfect_film_in_r²SCAN": {"C_Q_MHz": -1.81, "η": 0.67}, "C_Q_MHz": {"r²SCAN": 2.98, "LAK": 2.81, "HSE06": 3.11}, "η": {"r²SCAN": 0.45, "LAK": 0.42, "HSE06": 0.46}}, {"nucleus": "⁷¹Ga of atom 47", "is": "the nearest metal to an H on metal", "neighbours": "O at 1.81, 1.84 and 1.92 Å; H at 1.60 Å; nearest metal Ga at 2.93 Å", "from_the_defect_Å": 1.6, "in_the_perfect_film": "O at 1.80, 1.84, 1.85 and 1.92 Å; nearest metal Ga at 2.88 Å", "moved_from_there_Å": 0.04, "in_the_perfect_film_in_r²SCAN": {"C_Q_MHz": -22.2, "η": 0.35}, "C_Q_MHz": {"r²SCAN": -17.9, "LAK": -18.0, "HSE06": -18.1}, "η": {"r²SCAN": 0.71, "LAK": 0.7, "HSE06": 0.74}}, {"nucleus": "⁷¹Ga of atom 65", "is": "the nearest metal to an H on metal", "neighbours": "O at 1.90, 1.92, 1.94 and 1.97 Å; H at 1.68 Å; nearest metal Ga at 3.11 Å", "from_the_defect_Å": 1.68, "in_the_perfect_film": "O at 1.82, 1.84, 1.92, 1.94 and 2.15 Å; nearest metal Ga at 2.97 Å", "moved_from_there_Å": 0.3, "in_the_perfect_film_in_r²SCAN": {"C_Q_MHz": -19.4, "η": 0.34}, "C_Q_MHz": {"r²SCAN": 23.4, "LAK": 23.5, "HSE06": 23.8}, "η": {"r²SCAN": 0.58, "LAK": 0.58, "HSE06": 0.58}}], "other_atoms_within_4_Å": {"columns": "the atom (and its neighbours), its distance from the defect in Å, C_Q in MHz in the perfect film in r²SCAN, the same here in r²SCAN, LAK and HSE06, and η here in r²SCAN", "rows": ["In 24 (5 O and 1 H, was 6 O) 1.97 -109 -206 -205 -217 0.98", "O 174 (InGa2, was In2Ga2) 2.47 -2.84 5.28 4.96 5.44 0.53", "Ga 54 (4 O) 2.49 -21.3 28.3 28.6 29.1 0.82", "O 125 (Ga3) 2.50 5.25 4.70 4.45 4.84 0.46", "O 160 (InGa3) 2.66 -1.56 2.77 2.67 2.86 0.66", "O 158 (In4) 2.68 1.78 -2.00 -1.87 -2.11 0.71", "O 135 (In2Ga) 2.68 3.79 4.33 4.02 4.53 0.23", "O 119 (In2Ga2) 2.73 -2.63 -2.67 -2.57 -2.72 0.42", "O 123 (In2Ga) 2.81 3.91 5.60 5.23 5.81 0.44", "O 91 (Ga3) 2.81 5.41 6.11 5.72 6.34 0.55", "O 176 (In4) 2.84 1.39 1.84 1.71 1.96 0.19", "In 22 (6 O) 2.84 183 311 308 323 0.26", "O 168 (InGa2) 2.86 5.18 5.55 5.22 5.74 0.36", "O 133 (In3Ga) 2.91 -2.75 -2.50 -2.39 -2.55 0.89", "O 113 (InGa2) 2.94 2.96 -3.93 -3.74 -4.04 0.61", "Ga 52 (4 O) 3.00 11.6 10.1 10.2 10.2 0.93", "O 150 (InGa2) 3.10 5.73 5.69 5.29 5.94 0.55", "Ga 44 (6 O) 3.25 -13.9 -12.0 -12.2 -12.3 0.07", "In 28 (6 O) 3.30 249 276 275 290 0.72", "In 20 (6 O) 3.45 -251 -257 -254 -272 0.38", "O 157 (InGa2, was In2Ga2) 3.54 4.01 4.63 4.30 4.87 0.69", "Ga 61 (5 O) 3.61 7.6 -9.9 -10.1 -10.4 0.35", "In 0 (6 O) 3.88 -237 -240 -237 -255 0.29"]}, "run_times": ["r²SCAN ground state, with core levels and field gradients, in VASP, 2 runs (180 to 181 atoms): 719 to 832 s each on 16 vCPUs (AMD EPYC, Intel Xeon).", "LAK ground state, with core levels and field gradients, in VASP (181 atoms): 822 s on 16 vCPUs (AMD EPYC).", "HSE06 ground state, with core levels and field gradients, in VASP (181 atoms): 2,160 s on 16 vCPUs (AMD EPYC)."]}